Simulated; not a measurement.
{"formula": "LiMnInF6", "space_group": "P4_2nm", "property": "refractive index and optical absorption", "method": {"name": "r²SCAN+U by independent particles, moved to HSE06's gap, without excitons, local fields, phonons or spin–orbit coupling", "program": "dft", "known_error": "We have no test on magnets, and in our tests on 54 other crystals with direct gaps over 1.2 eV, it missed the refractive index measured below the gap by 3% on average."}, "notes": ["In a magnet one shift for all transitions is crude, and those within an ion's own shell, which colour many such crystals, are missing.", "Spin–orbit coupling, which is left out, may change the gap and this spectrum.", "The onsets share the error of HSE06's gap. We have no test on such salts of divalent manganese, and in our tests on ten ionic halides without moments, to which it gave 4 to 6 eV, HSE06 was 1.1 to 2.6 eV narrower than the measured band gap.", "The remaining notes are on the crystal's structure and ground state.", "In our tests on five chlorides and bromides, the gap in r²SCAN with a U was up to 1.5 eV too narrow. We have tested no fluoride, whose gap may be several eV too narrow.", "r²SCAN+U can choose the wrong magnetic order, or give one to a crystal that really has none."], "caution": "The crystal's structure or ground state is in some doubt; see the notes after the results.", "structure": {"cell": {"a": 4.831, "c": 9.667}, "sites": [["Li", "2a", 0, 0, 0], ["Mn", "2a", 0, 0, 0.3313], ["In", "2a", 0, 0, 0.6652], ["F", "4c", 0.1932, 0.1932, 0.832], ["F", "4c", 0.1957, 0.1957, 0.1616], ["F", "4c", 0.2001, 0.2001, 0.5018]], "relaxed_in": "r²SCAN+U (U = 1.7 eV on Mn)", "starting_structure": "a calculated one from the Alexandria database"}, "values": {"refractive_index_at_long_wavelengths": 1.48, "electronic_permittivity": 2.19, "refractive_index_at_589_nm": 1.49, "refractive_index_at_589_nm_by_polarisation": {"across c": 1.48, "along c": 1.51}, "birefringence_at_long_wavelengths": 0.025, "birefringence_at_589_nm": 0.025, "abbe_number": 67, "onset_of_direct_absorption_at_1_per_μm_eV": 4.89, "onset_above_band_gap_eV": 0.88, "onset_of_direct_absorption_at_10_per_μm_eV": 7.9, "direct_absorption_at_589_nm_per_μm": 0, "efficiency_of_an_ideal_solar_cell_0.5_μm_thick_by_direct_absorption_percent": 0.0}, "ground_state": {"method": "r²SCAN+U", "program": "dft", "energy_above_hull_meV_per_atom": 16, "magnetic_order": "ferromagnetic", "kind_of_order_is_decided_in_this_method": false}, "notes_on_the_results": {"notes": ["Every transition is moved up by 1.17 eV, which makes the least direct gap 4.23 eV, as in HSE06. The band gap in HSE06 is 4.01 eV, and without phonons nothing is absorbed between the two.", "The transition across r²SCAN+U's least direct gap, at Γ, is forbidden or nearly so: its Kane energy 2|p|²/m is under 0.01 eV. No transition at that point up to 3.0 eV higher has a mean Kane energy of 1 eV.", "Direct absorption that is under 1 per μm, but can still matter in a thick piece, begins at the least direct gap of 4.23 eV.", "Some polarisation reaches 1 per μm at 4.82 eV, and at 5.08 eV all of them do, a spread of 0.26 eV. By axis, it is first reached at 4.82 eV across c and 5.08 eV along c.", "Up to 11 eV, the mean ε₂, smoothed by 0.1 eV, has peaks of 0.27 at 6.0 eV, 1.1 at 9.3 eV and 1.5 at 10.3 eV.", "The remaining notes are on the crystal's structure and ground state.", "The crystal lies 16 meV per atom above another structure of this formula, one from OQMD in space group P321.", "The magnetic order is undecided, since the lowest states are too close to rank with confidence.", "The gap depends on the order: in r²SCAN+U and on the same k-points, another state, with opposed spins and no net moment, has a gap that is 0.25 eV wider."]}, "run_times": {"this_property": ["HSE06 single point with band energies (18 atoms, 75 k-points, bands at 5 k-points, spin-polarised): 45 s on 16 vCPUs (AMD EPYC).", "r²SCAN+U single point with independent-particle optics (18 atoms, 192 k-points, 48-point k-mesh for the optics, 139 bands, k·p interpolation between the k-points, spin-polarised): 29 s on 16 vCPUs (AMD EPYC).", "r²SCAN+U single point with independent-particle optics (18 atoms, 192 k-points, 1 k-point for the optics, 38 empty bands, spin-polarised): 26 s on 16 vCPUs (AMD EPYC).", "Together these used 27 vCPU-minutes."]}}